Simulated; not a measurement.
{"formula": "Ba2ZnCl6", "space_group": "P2_1/c", "property": "band gap", "method": {"name": "HSE06, without phonons or spin–orbit coupling, but for the values that name the coupling", "program": "dft"}, "structure": {"cell": {"a": 6.558, "b": 7.78, "c": 11.414, "beta": 123.45}, "sites": [["Ba", "4e", 0.2849, 0.0992, 0.742], ["Zn", "2a", 0, 0, 0], ["Cl", "4e", 0.1663, 0.0147, 0.2466], ["Cl", "4e", 0.2115, 0.71, 0.044], ["Cl", "4e", 0.3546, 0.1656, 0.0402]], "relaxed_in": "r²SCAN+rVV10", "starting_structure": "a calculated one from the Alexandria database"}, "values": {"band_gap_eV": 6.07, "gap_type": "direct", "valence_top_at": "Γ", "conduction_bottom_at": "Γ", "least_direct_gap_eV": 6.07, "band_gap_with_spin_orbit_eV": 6.06}, "ground_state": {"method": "r²SCAN+rVV10", "program": "dft", "energy_above_hull_meV_per_atom": 14, "band_gap_eV": 5.16, "magnetic_order": "none"}, "notes_on_the_results": {"notes": ["The gap with spin–orbit coupling is HSE06's, less the 0.01 eV that the coupling takes from the gap in r²SCAN on this structure."], "on_the_method": {"known_error": "In our tests on 19 halides to which it gave over 6 eV, HSE06 was 2 eV narrower than the measured gap on average."}}, "run_times": {"this_property": ["HSE06 single point with band energies (18 atoms, 12 k-points, bands at 6 k-points): 34 s on 16 vCPUs (Intel Xeon).", "r²SCAN single point (18 atoms, 24 k-points): 14 s on 4 vCPUs (Intel Xeon).", "r²SCAN single point (18 atoms, 80 k-points): 24 s on 16 vCPUs (Intel Xeon).", "r²SCAN single point with band energies (18 atoms, 24 k-points, bands at 73 k-points): 16 s on 16 vCPUs (Intel Xeon).", "r²SCAN single point with band energies (18 atoms, 24 k-points, bands at 5 k-points): 17 s on 4 vCPUs (Intel Xeon).", "r²SCAN+SOC single point with band energies (18 atoms, 24 k-points, with a search for the band edges over many further k-points): 33 s on 16 vCPUs (Intel Xeon).", "Together these used 31 vCPU-minutes.", "Of these, the runs added for a study of the band edges with spin–orbit coupling (methods run: r²SCAN, r²SCAN+SOC) used 22 vCPU-minutes.", "A calculation may also rest on runs that weren't added for it."]}}